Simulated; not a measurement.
{"formula": "Na4La3BiS8", "space_group": "R-3m", "property": "band gap", "method": {"name": "HSE06, without phonons or spin–orbit coupling, but for the values that name the coupling", "program": "dft", "known_error": "In our tests on 56 compounds of Tl, Pb or Bi, HSE06 without spin–orbit coupling missed the measured gap by 0.5 eV on average, and was usually too wide."}, "notes": ["Whether the gap is direct is left open, since the calculated cell is nearly 4 copies of a smaller one, whose bands it folds together.", "The change that spin–orbit coupling makes to the gap is from HSE06 made self-consistent with it.", "In our tests on 16 gaps under 4 eV, HSE06 with the coupling was 0.2 eV narrower than measured on average, and it can be 1 eV narrower in an ionic crystal."], "values": {"band_gap_eV": 3.18, "gap_type": null, "least_direct_gap_eV": null, "band_gap_with_spin_orbit_eV": 2.77}, "structure": {"cell": {"a": 8.325, "c": 19.748}, "sites": [["Na", "3a", 0, 0, 0], ["Na", "9e", 0.5, 0, 0], ["La", "9d", 0.5, 0, 0.5], ["Bi", "3b", 0, 0, 0.5], ["S", "6c", 0, 0, 0.2465], ["S", "18h", 0.1643, 0.8357, 0.5799]], "relaxed_in": "r²SCAN+rVV10", "starting_structure": "a calculated one from the Alexandria database"}, "ground_state": {"method": "r²SCAN+rVV10", "program": "dft", "energy_above_hull_meV_per_atom": 1, "band_gap_eV": 2.76, "band_gap_with_spin_orbit_eV": 2.39, "magnetic_order": "none"}, "run_times": {"this_property": ["HSE06 single point with band energies (16 atoms, 3×3×3 k-mesh, bands at 3 k-points): 29 s on 16 vCPUs (Intel Xeon).", "HSE06 single point (16 atoms, 2×2×2 k-mesh): 8 s on 16 vCPUs (AMD EPYC).", "HSE06+SOC single point (16 atoms, 2×2×2 k-mesh): 56 s on 16 vCPUs (Intel Xeon).", "Together these used 25 vCPU-minutes."]}}